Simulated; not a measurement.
{"formula": "Sc3Pd2Zn3", "space_group": "P-62m", "property": "plasma frequency and Fermi velocity", "method": {"name": "r²SCAN", "program": "The DFT code and BoltzTraP2 26.3.1", "known_error": "In our tests on 28 metals, its plasma frequencies missed the measured ones by 13% in the median and were mostly too high, most of all in the magnets Fe and FeSn, at 1.7 and 2.6 times the measured."}, "notes": ["BoltzTraP2 interpolated the bands from 800 irreducible k-points. The sums over the Fermi surface are at 300 K, without spin–orbit coupling. The plasma frequency is Drude's, unscreened. All electrons are taken to have one mean free path λ, which isn't calculated. Correlations that make electrons heavier are left out."], "values": {"plasma_frequency_eV": 3.81, "rms_fermi_velocity_1e5_m_per_s": 4.06, "resistivity_times_mean_free_path_1e-16_ohm_m2": 15.2, "lowest_plasma_frequency_eV": 3.04, "highest_plasma_frequency_eV": 5.01, "resistivity_times_mean_free_path_along_best_axis_1e-16_ohm_m2": 9.61, "resistivity_times_mean_free_path_along_worst_axis_1e-16_ohm_m2": 21.4}, "structure": {"cell": {"a": 6.945, "c": 3.443}, "sites": [["Sc", "3f", 0.4065, 0, 0], ["Pd", "2d", "1/3", "2/3", 0.5], ["Zn", "3g", 0.7738, 0, 0.5]], "relaxed_in": "r²SCAN", "starting_structure": "a calculated one from the Alexandria database"}, "ground_state": {"method": "r²SCAN", "program": "dft", "energy_above_hull_meV_per_atom": 64, "magnetic_order": "none"}, "notes_on_the_results": {"notes": ["The plasma frequency is 3.04 eV in the ab plane and 5.01 along c, with a root mean square of 3.81. On their own k-mesh, these sums have 0.61 states per eV and atom at the Fermi level.", "The resistivity times λ is 21.4 × 10⁻¹⁶ Ω m² in the ab plane and 9.61 along c, with a harmonic mean of 15.2."]}, "run_times": {"this_property": ["r²SCAN single point with band energies, 2 runs (8 atoms, 432 k-points): 18 s (bands at 64 k-points) and 23 s (bands at 140 k-points) on 4 vCPUs (AMD EPYC).", "r²SCAN single point with band energies, 5 runs (8 atoms, 432 k-points): from 13 s to 21 s (both of those: bands at 320 k-points) on 16 vCPUs, summing to 87 s.", "BoltzTraP2, band interpolation and Boltzmann transport, 4 runs (8 atoms, 7 bands): from 5 s (64 irreducible k-points) to 9 s (800 irreducible k-points) on 4 vCPUs (AMD EPYC), summing to 24 s.", "Together these used 28 vCPU-minutes."]}}